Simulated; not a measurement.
{"formula": "Ti2AlN", "space_group": "P6_3/mmc", "property": "relaxed structure and ground state", "method": {"name": "r²SCAN", "program": "VASP 6.6.1", "in_general": "The crystal is relaxed with density functional theory in VASP, a plane-wave PAW code, using r²SCAN, a meta-GGA functional, with spin. DFT starts from a learned potential's guess (PET-MAD or PET-OMat) where that lies near the starting structure, and from the starting structure too where the guess goes far. A few collinear magnetic orders are tried wherever a moment survives, and the relaxation keeps the starting symmetry unless such an order lowers it. All this is at 0 K, for perfectly ordered crystals, without zero-point energy, spin–orbit coupling, a Hubbard U or long-range dispersion forces. VASP gives the energies, forces and stresses, and our own optimiser moves the atoms and the cell, with the stress corrected for the finite cutoff."}, "structure": {"cell": {"a": 2.976, "c": 13.618}, "sites": [["Ti", "4f", "1/3", "2/3", 0.5855], ["Al", "2c", "1/3", "2/3", 0.25], ["N", "2a", 0, 0, 0]], "relaxed_in": "r²SCAN", "starting_structure": "a calculated one from the Materials Project", "before_relaxation": {"space_group": "P6_3/mmc", "cell": {"a": 2.98, "c": 13.624}, "sites": [["Ti", "4f", "1/3", "2/3", 0.5858], ["Al", "2c", "1/3", "2/3", 0.25], ["N", "2a", 0, 0, 0]]}}, "values": {"volume_Å3_per_atom": 13.06, "density_g_per_cm3": 4.35, "formation_energy_eV_per_atom": -1.293, "cohesive_energy_eV_per_atom": 5.72, "band_gap_eV": 0.0, "magnetic_order": "none"}, "notes_on_the_results": {"notes": ["Relaxed Ti₂AlN: space group P6_3/mmc, 8 atoms in the primitive cell, 13.06 Å³ per atom, 4.35 g/cm³", "Neighbours: Ti has 3 N at 2.08 Å, 3 Al at 2.82 Å and 9 Ti (3 at 2.89 and 6 at 2.98 Å). Al has 6 Ti at 2.82 Å and 6 Al at 2.98 Å [anticuboctahedron]. N has 6 Ti at 2.08 Å [NTi₆ octahedron].", "Formation energy: −1.293 eV per atom, from ω-Ti (space group P6/mmm, lower in r²SCAN than its usual form), fcc Al (space group Fm-3m) and N₂ molecules.", "Magnetism: no moments. No lower state came from starting with parallel spins.", "Band gap (r²SCAN): none, so it is a metal. The density of states at the Fermi level, averaged over about 0.1 eV, is 0.47 per eV per atom."]}, "run_times": {"this_calculation": ["VASP, r²SCAN single point, 4 runs (8 atoms): from 87 s (72 k-points, spin-polarised, light settings) to 2.9 min (507 k-points) on 4 vCPUs, summing to 8.0 min.", "The learned potential PET-OMat, finite-difference Hessian to precondition DFT's relaxation, 2 runs (8 atoms): 9 to 10 s each on 4 vCPUs (AMD EPYC).", "VASP, r²SCAN relaxation (8 atoms, 300 k-points, 3 steps): 4.0 min on 4 vCPUs (Intel Xeon).", "VASP, r²SCAN relaxation (8 atoms, 507 k-points, 2 steps): 2.3 min on 16 vCPUs (AMD EPYC).", "VASP, r²SCAN single point with band energies (8 atoms, 507 k-points, bands at 108 k-points): 4.8 min on 4 vCPUs (Intel Xeon).", "Together these used 1.8 vCPU-hours."]}}